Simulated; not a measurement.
{"formula": "CoSi2", "space_group": "Fm-3m", "property": "relaxed structure and ground state", "method": {"name": "r²SCAN+D4", "program": "dft", "in_general": "The crystal is relaxed with density functional theory in a plane-wave PAW code, using r²SCAN+D4, with spin. That is r²SCAN, a meta-GGA functional, with the D4 correction for dispersion forces. DFT starts from a learned potential's guess (PET-MAD or PET-OMat) where that lies near the starting structure, and from the starting structure too where the guess goes far. A few collinear magnetic orders are tried wherever a moment survives, and the relaxation keeps the starting symmetry unless such an order lowers it. All this is at 0 K, for perfectly ordered crystals, without zero-point energy, spin–orbit coupling or a Hubbard U. D4 adds an attraction between pairs of atoms, whose strength goes by their elements, their numbers of neighbours and their estimated charges, and a term for triples. For many elements the pairs' strength can change abruptly with the number of neighbours, which put steps of up to 40 meV per atom in the energies of their measured crystals as we scaled the cells. Such steps turned up with Be, Na, Mg, K, Ca, Cr, Mn, Fe, Co, Ni, Rb, Sr, Tc, Ru, Pd, In, Sn, Cs, Ba, Eu, Re, Os, Tl and Pb, though seldom with some of them. Smaller ones, of up to about 7 meV per atom, also turned up with some of the other elements, most often Mo and W.", "caveats": ["r²SCAN puts the magnetic metals Cr, Fe and Co too low in energy beside many of their compounds, so one that has been made can seem unstable, most of all where that element is among its competing phases. In our tests, the formation energies of CoSb, Co₂P, Zr₂Co, HfCo₂, FeGe, FeSi and Cr₃Si lay about 0.1 to 0.2 eV per atom above measured ones, but those of Pt's alloys with Cr or Fe (CrPt₃, FePt, FePt₃ and Fe₃Pt) lay about as far below."]}, "notes": ["r²SCAN puts the magnetic metals Cr, Fe and Co too low in energy beside many of their compounds, so one that has been made can seem unstable, most of all where that element is among its competing phases. In our tests, the formation energies of CoSb, Co₂P, Zr₂Co, HfCo₂, FeGe, FeSi and Cr₃Si lay about 0.1 to 0.2 eV per atom above measured ones, but those of Pt's alloys with Cr or Fe (CrPt₃, FePt, FePt₃ and Fe₃Pt) lay about as far below.", "The dispersion term of r²SCAN+D4 can change abruptly with an atom's number of neighbours. As we scaled measured crystals' cells, this put steps of up to 9 meV per atom in the energies of some with Co. We didn't check this crystal or its elements' references for such a step. One could make its cell and energy wrong."], "structure": {"cell": {"a": 5.299}, "sites": [["Co", "4a", 0, 0, 0], ["Si", "8c", 0.25, 0.25, 0.25]], "relaxed_in": "r²SCAN+D4", "starting_structure": "a measured one from the Crystallography Open Database", "before_relaxation": {"space_group": "Fm-3m", "cell": {"a": 5.365}, "sites": [["Co", "4a", 0, 0, 0], ["Si", "8c", 0.25, 0.25, 0.25]]}}, "values": {"volume_Å3_per_atom": 12.4, "density_g_per_cm3": 5.14, "formation_energy_eV_per_atom": -0.438, "band_gap_eV": 0.0, "magnetic_order": "none"}, "measured": ["Measured at an unlisted temperature: a = 5.365 Å (Comptes Rendus Hebdomadaires des Seances de l'Academie des Sciences 231, 626, 1950; COD 1008148). The relaxed volume is 3.6% smaller."], "notes_on_the_results": {"notes": ["Relaxed CoSi₂: space group Fm-3m, 3 atoms in the primitive cell, 12.40 Å³ per atom, 5.14 g/cm³", "Neighbours: Co has 8 Si at 2.29 Å [cube]. Si has 4 Co at 2.29 Å and 6 Si at 2.65 Å. The shortest Co–Co distance is 3.75 Å.", "Formation energy: −0.438 eV per atom, from ferromagnetic fcc Co (space group Fm-3m; r²SCAN+D4 puts this form 26 meV per atom lower than hcp Co) and Si (space group Fd-3m).", "Magnetism: no moments. No lower state came from starting with parallel spins.", "Band gap (r²SCAN+D4): none, so it is a metal. The density of states at the Fermi level, averaged over about 0.1 eV, is 0.31 per eV per atom."]}, "run_times": {"this_calculation": ["r²SCAN+D4 single point, 4 runs (3 atoms): from 1 s (1,024 k-points, light settings) to 5 s (1,024 k-points, spin-polarised, light settings) on 4 vCPUs, summing to 12 s.", "r²SCAN+D4 relaxation, 2 runs (3 atoms): 5 s (1,024 k-points, 5 steps) and 7 s (18×18×18 k-mesh, 3 steps) on 4 vCPUs (AMD EPYC).", "r²SCAN+D4 single point with band energies (3 atoms, 11×11×11 k-mesh, bands at 182 k-points): 2 s on 4 vCPUs (AMD EPYC).", "Together these used 1.7 vCPU-minutes."]}}